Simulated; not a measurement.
{"formula": "C7H13NO2S2", "space_group": "P2_1", "property": "electric field gradients and quadrupole couplings", "method": {"name": "r²SCAN+rVV10", "program": "dft", "known_error": "In our tests on 74 crystals, 83 quadrupole couplings of various elements lay typically 10% from the measured ones, and within 25% four times in five, though small ones can be far off."}, "notes": ["The gradients are for atoms at rest. Vzz is the tensor's principal value of largest size. A coupling is the size of eQVzz/h, for the isotope's tabulated quadrupole moment Q (Stone, IAEA, INDC(NDS)-0833, 2021). A site's number counts its element's sites in the structure's order.", "Our tests had no ²H, and no ¹⁴N in a molecule. Where water or a CH₃, NH₃ or NH₄ group turns, a measured coupling is an average, and can be far smaller.", "The remaining notes are on the crystal's structure and ground state.", "In a crystal of molecules, the gap in r²SCAN+rVV10 was typically 35 to 45% narrower than by G₀W₀ in our tests."], "caution": "Some of these results are doubtful; see the notes after them.", "values": {"sites": {"C1": {"Vzz_1e21_V_per_m2": 2.43, "asymmetry": 0.32}, "C2": {"Vzz_1e21_V_per_m2": 1.15, "asymmetry": 0.11}, "C3": {"Vzz_1e21_V_per_m2": 2.33, "asymmetry": 0.54}, "C4": {"Vzz_1e21_V_per_m2": -2.66, "asymmetry": 0.93}, "C5": {"Vzz_1e21_V_per_m2": 2.35, "asymmetry": 0.36}, "C6": {"Vzz_1e21_V_per_m2": 3.78, "asymmetry": 0.72}, "C7": {"Vzz_1e21_V_per_m2": 2.87, "asymmetry": 0.98}, "H1": {"Vzz_1e21_V_per_m2": 2.68, "asymmetry": 0.03, "isotope": "2H", "quadrupole_coupling_size_MHz": 0.185, "highest_NQR_line_MHz": 0.14}, "H2": {"Vzz_1e21_V_per_m2": 2.79, "asymmetry": 0.02, "isotope": "2H", "quadrupole_coupling_size_MHz": 0.193, "highest_NQR_line_MHz": 0.146}, "H3": {"Vzz_1e21_V_per_m2": 2.68, "asymmetry": 0.03, "isotope": "2H", "quadrupole_coupling_size_MHz": 0.185, "highest_NQR_line_MHz": 0.141}, "H4": {"Vzz_1e21_V_per_m2": 2.84, "asymmetry": 0.03, "isotope": "2H", "quadrupole_coupling_size_MHz": 0.196, "highest_NQR_line_MHz": 0.148}, "H5": {"Vzz_1e21_V_per_m2": 2.68, "asymmetry": 0.04, "isotope": "2H", "quadrupole_coupling_size_MHz": 0.185, "highest_NQR_line_MHz": 0.141}, "H6": {"Vzz_1e21_V_per_m2": 2.71, "asymmetry": 0.05, "isotope": "2H", "quadrupole_coupling_size_MHz": 0.187, "highest_NQR_line_MHz": 0.142}, "H7": {"Vzz_1e21_V_per_m2": 2.7, "asymmetry": 0.04, "isotope": "2H", "quadrupole_coupling_size_MHz": 0.186, "highest_NQR_line_MHz": 0.142}, "H8": {"Vzz_1e21_V_per_m2": 2.82, "asymmetry": 0.04, "isotope": "2H", "quadrupole_coupling_size_MHz": 0.195, "highest_NQR_line_MHz": 0.148}, "H9": {"Vzz_1e21_V_per_m2": 2.53, "asymmetry": 0.07, "isotope": "2H", "quadrupole_coupling_size_MHz": 0.175, "highest_NQR_line_MHz": 0.134}, "H10": {"Vzz_1e21_V_per_m2": 2.71, "asymmetry": 0.07, "isotope": "2H", "quadrupole_coupling_size_MHz": 0.187, "highest_NQR_line_MHz": 0.143}, "H11": {"Vzz_1e21_V_per_m2": 2.57, "asymmetry": 0.05, "isotope": "2H", "quadrupole_coupling_size_MHz": 0.177, "highest_NQR_line_MHz": 0.136}, "H12": {"Vzz_1e21_V_per_m2": 1.58, "asymmetry": 0.18, "isotope": "2H", "quadrupole_coupling_size_MHz": 0.109, "highest_NQR_line_MHz": 0.087}, "H13": {"Vzz_1e21_V_per_m2": 2.81, "asymmetry": 0.06, "isotope": "2H", "quadrupole_coupling_size_MHz": 0.194, "highest_NQR_line_MHz": 0.149}, "O1": {"Vzz_1e21_V_per_m2": 12.0, "asymmetry": 0.26, "isotope": "17O", "quadrupole_coupling_size_MHz": 7.42, "highest_NQR_line_MHz": 2.2}, "O2": {"Vzz_1e21_V_per_m2": -14.8, "asymmetry": 0.09, "isotope": "17O", "quadrupole_coupling_size_MHz": 9.13, "highest_NQR_line_MHz": 2.74}, "N": {"Vzz_1e21_V_per_m2": -9.58, "asymmetry": 0.04, "Vzz_axis": "towards a neighbouring H", "isotope": "14N", "quadrupole_coupling_size_MHz": 4.73, "highest_NQR_line_MHz": 3.6}, "S1": {"Vzz_1e21_V_per_m2": -25.4, "asymmetry": 0.67, "isotope": "33S", "quadrupole_coupling_size_MHz": 42.7, "highest_NQR_line_MHz": 22.9}, "S2": {"Vzz_1e21_V_per_m2": -25.0, "asymmetry": 0.66, "isotope": "33S", "quadrupole_coupling_size_MHz": 41.9, "highest_NQR_line_MHz": 22.4}}}, "structure": {"cell": {"a": 6.39, "b": 8.511, "c": 8.345, "beta": 104.68}, "sites": [["C", "2a", 0.0216, 0, 0.368], ["C", "2a", 0.1975, 0.5863, 0.0781], ["C", "2a", 0.1827, 0.1074, 0.317], ["C", "2a", 0.2317, 0.958, 0.7036], ["C", "2a", 0.3927, 0.4832, 0.1562], ["C", "2a", 0.4319, 0.3834, 0.0146], ["C", "2a", 0.4396, 0.1783, 0.6329], ["H", "2a", 0.0633, 0.876, 0.3605], ["H", "2a", 0.0611, 0.5095, 0.0242], ["H", "2a", 0.1406, 0.518, 0.7133], ["H", "2a", 0.1493, 0.6618, 0.1677], ["H", "2a", 0.134, 0.2303, 0.3206], ["H", "2a", 0.1898, 0.9099, 0.8124], ["H", "2a", 0.1925, 0.0803, 0.1914], ["H", "2a", 0.2305, 0.6606, 0.9808], ["H", "2a", 0.2865, 0.8619, 0.6364], ["H", "2a", 0.3037, 0.2597, 0.6016], ["H", "2a", 0.3515, 0.4046, 0.2479], ["H", "2a", 0.3453, 0.1877, 0.8969], ["H", "2a", 0.4161, 0.7482, 0.3192], ["O", "2a", 0.3044, 0.2597, 0.9855], ["O", "2a", 0.4403, 0.9192, 0.0657], ["N", "2a", 0.4094, 0.0725, 0.7636], ["S", "2a", -0.0155, 0.0349, 0.5737], ["S", "2a", 0.4602, 0.0886, 0.4386]], "relaxed_in": "r²SCAN+rVV10", "starting_structure": "a measured one from the Crystallography Open Database"}, "ground_state": {"method": "r²SCAN+rVV10", "program": "dft", "energy_above_hull_meV_per_atom": 150, "magnetic_order": "none"}, "notes_on_the_results": {"notes": ["Among the atoms of N, Vzz lies along 2 different directions.", "By Löwdin's projections, N's p orbital along the axis of Vzz holds 1.59 electrons, and the two across it 1.15 each on average. These counts move charge from anions to cations, so they compare only between sites with like neighbours, and to about 0.03 electron. In our tests such counts followed large changes of a gradient, but not always those of about 10%.", "Where the asymmetry is near 1, Vzz's sign and axis say little.", "The remaining notes are on the crystal's structure and ground state.", "Its volume ends 5% smaller than in the measured structure from which it began. The calculation leaves out thermal and zero-point expansion."]}, "run_times": {"this_property": ["r²SCAN+rVV10 single point with electric field gradients (50 atoms, 90 k-points): 23 s on 16 vCPUs (AMD EPYC).", "r²SCAN+rVV10 single point (50 atoms, 90 k-points): 34 s on 16 vCPUs (AMD EPYC).", "Together these used 15 vCPU-minutes."]}}